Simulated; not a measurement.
{"formula": "V3OF11", "space_group": "Pc", "property": "relaxed structure and formation energy", "method": {"name": "r²SCAN+U+rVV10 (U = 1 eV on V)", "program": "dft", "known_error": "On oxides and halides with a U in our tests, it missed measured formation enthalpies by 0.03 eV per atom and volumes by 2% on average; but in 131 F-rich crystals, r²SCAN+rVV10, mostly without a U, made every volume smaller than the measured one, by 6% on average. Its competing phases and elements may have used one too. Put on one zero, their energies agreed within 0.13 meV per atom in nine of ten, but about one magnetic run in fifty ended in another state."}, "notes": ["The hull is built from a list of measured and predicted phases of these elements, in the same method. Most of those were relaxed by a learned potential and then loosely by DFT, which in a few left the potential's cell as it was.", "The energies of the metals with a U, and of O₂, F₂ and Cl₂, each have a shift that is fitted to measured formation enthalpies.", "In our tests on fluorides of Cr and Co, the method favoured the metal's higher valence by about 0.2 eV per metal atom, which bears on the energy above the hull.", "A label such as V1 counts that element's sites, in the structure's order.", "The formation energy is relative to V's fitted energy, O₂'s fitted energy and F₂'s fitted energy.", "The relaxed crystal is itself among the listed phases, one from the Materials Project.", "In our tests on five chlorides and bromides, the gap in r²SCAN with a U was up to 1.5 eV too narrow. We have tested no fluoride, whose gap may be several eV too narrow.", "r²SCAN+U+rVV10 can choose the wrong magnetic order, or give one to a crystal that really has none.", "A U can give moments to a compound with one d electron that really has none, as it does the metal SrVO₃, and VO₂, whose ions really pair."], "caution": "Some of these results are doubtful; see the notes after them.", "structure": {"cell": {"a": 13.87, "b": 4.945, "c": 5.35, "beta": 98.39}, "sites": [["V", "2a", 0, 0.2336, 0], ["V", "2a", 0.3307, 0.2502, 0.5925], ["V", "2a", 0.6643, 0.25, 0.2593], ["O", "2a", 0.0308, 0.0612, 0.2543], ["F", "2a", 0.1101, 0.3669, 0.9379], ["F", "2a", 0.2131, 0.1273, 0.5716], ["F", "2a", 0.2955, 0.4397, 0.2774], ["F", "2a", 0.3654, 0.0604, 0.9069], ["F", "2a", 0.448, 0.3742, 0.6117], ["F", "2a", 0.5467, 0.1265, 0.2379], ["F", "2a", 0.6296, 0.4397, 0.944], ["F", "2a", 0.699, 0.0607, 0.5737], ["F", "2a", 0.7818, 0.372, 0.2781], ["F", "2a", 0.8819, 0.1265, 0.8973], ["F", "2a", 0.9608, 0.4548, 0.6182]], "relaxed_in": "r²SCAN+U+rVV10 (U = 1 eV on V)", "before_relaxation": {"source": "a calculated one from the Materials Project", "space_group": "Pc", "cell": {"a": 14.102, "b": 5.031, "c": 5.342, "beta": 99.3}, "sites": [["V", "2a", 0, 0.2329, 0], ["V", "2a", 0.3314, 0.2502, 0.5935], ["V", "2a", 0.665, 0.2501, 0.261], ["O", "2a", 0.0279, 0.0558, 0.2565], ["F", "2a", 0.1114, 0.3567, 0.9499], ["F", "2a", 0.2131, 0.1405, 0.565], ["F", "2a", 0.3, 0.4391, 0.2758], ["F", "2a", 0.3623, 0.0607, 0.9104], ["F", "2a", 0.4494, 0.362, 0.6203], ["F", "2a", 0.5467, 0.1398, 0.2318], ["F", "2a", 0.6341, 0.4391, 0.9432], ["F", "2a", 0.6958, 0.0613, 0.5781], ["F", "2a", 0.7833, 0.3593, 0.2873], ["F", "2a", 0.8814, 0.1394, 0.8908], ["F", "2a", 0.9648, 0.458, 0.6247]]}}, "values": {"formation_energy_eV_per_atom": -2.881, "energy_above_hull_meV_per_atom": 2, "band_gap_eV": 1.98, "gap_is_direct": false, "least_direct_gap_eV": 2.07, "density_g_per_cm3": 3.46, "volume_Å3_per_atom": 12.1, "magnetic_order": "antiferromagnetic", "kind_of_order_is_decided_in_this_method": true, "net_moment_μB_per_formula_unit": 0.0, "dimensions_of_bonding": 2, "is_polar": true, "nearest_neighbours_Å": {"V–O": 1.61, "V–F": 1.73}, "neighbours": {"V1": "2 O at 1.61 and 2.05 Å and 4 F (3 at 1.73 to 1.78 and 1 at 2.31 Å) [VO₂F₄ octahedron, uneven bonds, angles 76 to 103°]", "V2 and V3": "6 F at 1.73 to 1.93 Å [VF₆ octahedron, uneven bonds]", "O": "2 V at 1.61 and 2.05 Å (150° apart)", "F1, F2, F5, F6, F9 and F10": "1 V at 1.73 to 1.74 Å", "F3, F4, F7 and F8": "2 V at 1.92 to 1.93 Å (142° apart)", "F11": "2 V at 1.78 and 2.31 Å (133° apart)"}, "shortest_distances_of_other_pairs_Å": {"V–V": 3.53}, "lowest_mixture_of_other_formulas": [{"formula": "VF4", "space_group": "P2_1/c", "share_of_atoms": 0.667, "formation_energy_eV_per_atom": -2.982}, {"formula": "VOF3", "space_group": "P2_1/c", "share_of_atoms": 0.333, "formation_energy_eV_per_atom": -2.685, "structure_is_from": "the Materials Project"}], "energy_above_that_mixture_meV_per_atom": 2}, "notes_on_the_results": {"notes": ["DFT reaches this structure both by itself and after a learned potential has taken the relaxation's first steps. No distortion of lower symmetry was looked for, except any that an order of spins or orbitals brings, so the crystal may be unstable against one.", "Through its 2 O and 4 F, V1 shares corners with 4 V (V–O/F–V 133 to 150°). Through their 6 F, V2 and V3 each share corners with 4 V (V–F–V 142°).", "The strongest bonds, judged by their lengths, form layers, and the shortest contact between those is F–F at 2.85 Å.", "Another structure of this formula, one from the Materials Project in space group P2_1, lies 3 meV per atom above the crystal, which counts as a tie, and has nearly the same volume.", "Occupations of the d shells' natural orbitals, out of 1 for each spin, with U = 1 eV on V: V1, 0.36, 0.32, 0.31, 0.30, 0.22 in both spins; V2, majority 0.98, 0.32, 0.23, 0.22, 0.21 and minority 0.29, 0.21, 0.19, 0.18, 0.09; V3, majority 0.98, 0.32, 0.23, 0.22, 0.21 and minority 0.29, 0.21, 0.19, 0.18, 0.09.", "The electrons with a U may settle in several states, and this is the lowest that a search found in this cell.", "The band gap is indirect, from the zone-boundary point k = (0.5, 0, −0.5) to the zone-boundary point k = (0, 0.5, 0). The least direct gap lies at the zone-boundary point k = (0, 0.5, 0). Here k is in the reciprocal axes of the conventional cell."]}, "run_times": {"relaxation_and_ground_state": ["The learned potential PET-OMat, first guess at the structure, which DFT may not use (30 atoms): 13 s on 4 vCPUs (AMD EPYC).", "r²SCAN+U+rVV10 single point, 28 runs: from 10 s (30 atoms, 32 k-points, light settings) to 47 s (60 atoms, 25 k-points, spin-polarised, light settings) on 16 vCPUs (AMD EPYC), summing to 13 min.", "r²SCAN+U+rVV10 search for the lowest filling of the orbitals, 2 runs (30 atoms, 9 k-points, spin-polarised, light settings): 3.1 min each on 4 vCPUs (AMD EPYC).", "r²SCAN+U+rVV10 search for the lowest filling of the orbitals (30 atoms, 9 k-points, spin-polarised, light settings): 17 s on 16 vCPUs (AMD EPYC).", "r²SCAN+U+rVV10 relaxation, 6 runs (30 atoms, spin-polarised): from 21 s (32 k-points, 2 steps) to 2.9 min (112 k-points, 6 steps) on 16 vCPUs (AMD EPYC), summing to 8.2 min.", "r²SCAN+U+rVV10 single point with band energies, 2 runs (30 atoms, 112 k-points, spin-polarised): 93 s (bands at 30 k-points) and 2.1 min (bands at 108 k-points) on 16 vCPUs (AMD EPYC).", "Together these used 7.3 vCPU-hours."]}}